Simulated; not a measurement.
{"formula": "AlVAsO6", "space_group": "P4_2nm", "property": "magnetic ground state among collinear orders", "method": {"name": "r²SCAN+U (U = 1 eV on V)", "program": "dft", "known_error": "On oxides and halides with a U in our tests, it told rightly whether a magnet has a net moment or is an antiferromagnet in 158 of 184, missed measured ordered moments by 0.3 μB on average, and gave an order to 10 of 11 that really have none. Its competing phases and elements may have used one too. Put on one zero, their energies agreed within 0.13 meV per atom in nine of ten, but about one magnetic run in fifty ended in another state."}, "notes": ["The moments are spins alone, and a site's is that within a sphere whose radius is about 0.4 of its atom's shortest bond.", "A U can give moments to a compound with one d electron that really has none, as it does the metal SrVO₃, and VO₂, whose ions really pair."], "caution": "Some of these results are doubtful; see the notes after them.", "structure": {"cell": {"a": 4.384, "c": 8.632}, "sites": [["Al", "2a", 0, 0, 0], ["V", "2a", 0, 0, 0.3319], ["As", "2a", 0, 0, 0.665], ["O", "4c", 0.1916, 0.1916, 0.8274], ["O", "4c", 0.1938, 0.1938, 0.5048], ["O", "4c", 0.2029, 0.2029, 0.1622]], "relaxed_in": "r²SCAN+U (U = 1 eV on V)", "starting_structure": "a calculated one from the Alexandria database"}, "values": {"magnetic_order": "antiferromagnetic", "kind_of_order_is_decided_in_this_method": true, "net_moment_μB_per_formula_unit": 0.0, "site_moments_μB": {"V": [0.81, -0.81]}, "list_of_orders": [{"order": "the ground state's order (spins opposed in none of the V–V pairs at 4.38 Å and all at 5.31 Å)", "energy_meV_per_magnetic_atom": -7.9}, {"order": "spins opposed in all of the V–V pairs at 4.38 Å and half at 5.31 Å", "energy_meV_per_magnetic_atom": -6.2}, {"order": "spins opposed in none of the V–V pairs at 4.38 Å and half at 5.31 Å", "energy_meV_per_magnetic_atom": -4.1}, {"order": "spins opposed in half of the V–V pairs at 4.38 Å and half at 5.31 Å", "energy_meV_per_magnetic_atom": -4.0}, {"order": "parallel spins", "energy_meV_per_magnetic_atom": 0}]}, "ground_state": {"method": "r²SCAN+U", "program": "dft", "energy_above_hull_meV_per_atom": 0}, "notes_on_the_results": {"notes": ["By their coarse meshes of k-points, the list's energies can be several meV off.", "Spins are parallel out to 4.38 Å, and opposed in all of the V–V pairs at 5.31 Å and in none at 6.20 Å. The spins form alternating (001) layers, 4.3 Å apart.", "This is the lowest state found from eight collinear starts. The list's distances and energies, per V, are from rougher runs with fewer k-points, on the structure relaxed from parallel spins. With the full k-points, and relaxed only where that promised a gain, this state lies 7.9 meV per V below parallel spins. Relaxing this order promised next to no gain, so its structure is the one to which the parallel start relaxed. The list leaves out the state without moments, which lies at +745.", "The electrons with a U may settle in several states, and this is the lowest that a search found in this cell."]}}